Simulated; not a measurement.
{"title": "Diffusion of Mo through Ni₃Si, by Ni vacancies", "series": ["Guests in Ni₃Si, on the Ni site", "Mo in silicides, on a metal's site"], "method": "Plane-wave PAW DFT in our DFT code, in a neutral periodic cell of the ideal crystal, of fixed size, at 0 K, with no zero-point energy or spin–orbit coupling. The learned potential PET-MAD-S 1.6 proposed starting structures, and gives none of the values. r²SCAN relaxed them with quicker settings: a 2×2×2 k-mesh, a smearing of 0.2 eV, coarser grids, larger cores for a host's late metals, and plane waves that fade out around 390 eV. r²SCAN's energies are single points at those structures, on a 7×7×7 mesh (interpolated from a coarser one) with that cutoff at 510 eV and a search for lower electronic and magnetic states, and are extrapolated from a smearing of 0.1 eV to none. PBEsol, RPBE and optB86b-vdW gave single points on the coarse mesh, with spin only where r²SCAN has moments and with those structures stretched to each one's own lattice, and take r²SCAN's correction for the mesh.", "search": "The potential found 8 forms and tried 37 paths between them. r²SCAN then made 9 relaxations, screened the saddles that could matter by single points, and made 3 climbing-image elastic bands, from bent starts. No saddle's vibrations were calculated. The search allows one vacancy, within 4.5 Å of the guest, and at most one host atom on a wrong site, so it leaves out clusters of vacancies. This is diffusion through the perfect lattice, while in a real film grain boundaries are often much faster.", "definitions": "The migration barrier is the highest saddle of the lowest path found on which the guest can travel without end, over the defect's lowest form. The pair has to travel as a whole, so the vacancy must also get round the guest, or leave it and come back. A binding energy is positive where the two attract. The activation energies are the highest saddle over the lone guest on its site, with and without the cost of making the vacancy, and hold at low temperature while few guests are paired. But where a vacancy costs less than the binding energy, most guests on these sites are paired in equilibrium, so the one with equilibrium vacancies counts from the pair, and equals the migration barrier. Clusters aren't allowed for. A guest that prefers another sort of site has to pay that difference too. A removed host atom goes to a reservoir at either of two limits. Each is where the host meets that pure element (face-centred cubic Ni; diamond-cubic Si) or, if that comes first, where the other element's vacancies cost nothing. Each method has its own limits, which are named as in r²SCAN. These are outer bounds, which ignore antisites, the host's other compounds and any that the guest would form. A relaxation volume is by how much the defect would swell a free crystal, and directions are on the conventional cell's three axes.", "known_errors": "Against measurements, the main method's activation energies with equilibrium vacancies, taken at a pure element's chemical potential or midway between the two and not at these records' narrower limits, were 51% off on average (2.25 eV, and at worst 101% too high, for Mo in MoSi₂) for 10 cases in TiC, ZrC, NbC, NiAl, MoSi₂, TiSi₂, CoSi₂ and TiN, and 9 were too high. That misses our mark for the values. The other functionals erred alike. The cell's size and the search's limits explain a part. The rest, which wasn't tested, is probably that real samples are off stoichiometry, and diffuse by clusters of defects or along boundaries. So diffusion in a real film may be many decades faster. The barrier wasn't checked apart from the other terms. In tests, a final mesh 1.6 times as dense moved 9 barriers by 0.01 eV on average (0.4% of their size, and 0.03 eV at most), and 21 vacancies' formation energies by 0.03 eV on average (1.4% of their size, and 0.13 eV at most). Cells of twice the size moved 14 barriers by 0.09 eV on average (3.0% of their size, and 0.39 eV at most), and 12 vacancies' formation energies by 0.07 eV on average (2.3% of their size, and 0.29 eV at most). VASP in our DFT code's place moved 7 barriers by 0.01 eV on average (0.3% of their size, and 0.02 eV at most), and 4 vacancies' formation energies by 0.01 eV on average (0.3% of their size, and 0.02 eV at most). The search can miss a lower path or form. Of 53 routes that a test searched again, twice as hard and with other potentials, 4 ended with a saddle or a resting form over 0.1 eV lower, and 2 with one that much higher, by up to 23% of the barrier. Binding energies are less sure in proportion. The denser mesh moved 7 of them by 0.03 eV on average (9% of their size, and 0.06 eV at most), and the larger cells moved 10 by 0.04 eV (10%, and 0.14 eV at most).", "doubts": ["Some of these results are doubtful; see the notes after them."], "host": {"name": "Ni₃Si", "structure": "Cu₃Au type", "space_group": "Pm-3m (221)", "r²SCAN lattice constants, Å": [3.464, 3.464, 3.464], "r²SCAN bulk modulus, GPa": 240, "supercell": "108 sites, at least 10.39 Å from their images", "formation energy, eV per atom": {"r²SCAN": -0.43, "PBEsol": -0.53, "RPBE": -0.43, "optB86b-vdW": -0.45}, "r²SCAN mean Bader charges, e": {"Ni": -0.16, "Si": 0.47}, "r²SCAN chemical potentials, in eV from the pure elements'": {"Ni-rich": {"Ni": 0.0, "Si": -1.74}, "Si-rich": {"Ni": -0.58, "Si": 0.0}}}, "values": {"migration barrier, eV": {"r²SCAN": 1.14, "PBEsol": 1.07, "RPBE": 0.91, "optB86b-vdW": 0.97}, "vacancy's formation energy, eV": {"against pure Ni": {"r²SCAN": 1.57, "PBEsol": 1.7, "RPBE": 1.43, "optB86b-vdW": 1.56}, "Ni-rich": {"r²SCAN": 1.57, "PBEsol": 1.7, "RPBE": 1.43, "optB86b-vdW": 1.56}, "Si-rich": {"r²SCAN": 0.99, "PBEsol": 1.0, "RPBE": 0.86, "optB86b-vdW": 0.96}}, "activation energy with equilibrium vacancies, eV": {"Ni-rich": {"r²SCAN": 2.38, "PBEsol": 2.5, "RPBE": 2.11, "optB86b-vdW": 2.27}, "Si-rich": {"r²SCAN": 1.8, "PBEsol": 1.79, "RPBE": 1.54, "optB86b-vdW": 1.67}}, "binding energy of the lowest pair, eV": {"r²SCAN": 0.32, "PBEsol": 0.27, "RPBE": 0.23, "optB86b-vdW": 0.26}, "activation energy at a fixed concentration of vacancies, eV": {"r²SCAN": 0.82, "PBEsol": 0.8, "RPBE": 0.68, "optB86b-vdW": 0.71}, "r²SCAN binding energy of a pair 4.24 Å apart, partly with the quicker settings, eV": 0.03, "the path's highest hop that moves the guest": {"in which": "the guest moves 1.88 Å", "its top over the lowest pair, eV": {"r²SCAN": 0.7, "PBEsol": 0.64, "RPBE": 0.6, "optB86b-vdW": 0.59}}, "directions": "That barrier is for travel in all three dimensions.", "agreement": "r²SCAN, PBEsol, RPBE and optB86b-vdW put the migration barrier from 0.91 to 1.14 eV, a spread of 20% of r²SCAN's value."}, "rates": {"about": "Each is log₁₀ of a rate in s⁻¹, as ν exp(−E/kT) with that functional's energy. ν is 4.4 THz, the frequency in a sine-shaped well of the limiting hop's r²SCAN height, length and mass. That leaves out the entropy and the number of equivalent hops, which can add two or more decades, and an error of 0.1 eV is 0.75 decades at 400 °C.", "one pair's passages over the highest saddle": {"100 °C": {"r²SCAN": -2.7, "PBEsol": -1.8, "RPBE": 0.3, "optB86b-vdW": -0.5}, "400 °C": {"r²SCAN": 4.1, "PBEsol": 4.6, "RPBE": 5.8, "optB86b-vdW": 5.4}, "800 °C": {"r²SCAN": 7.3, "PBEsol": 7.6, "RPBE": 8.4, "optB86b-vdW": 8.1}}}, "the lowest form, in r²SCAN": {"form": "The guest is on a site of Ni, 0.29 Å from its centre. Empty site: Ni (2.2 Å from the guest).", "guest's nearest atoms' distances, Å": {"Ni": [2.44, 2.44, 2.53, 2.53, 2.59, 2.59, 2.65, 3.0], "Si": [2.48, 2.48, 2.68, 2.68]}, "guest's Bader charge, e": 0.59, "guest's Bader volume, Å³": 13.7, "guest's moment, μB": 0.0, "relaxation volume, Å³": 3.4, "atoms around the guest (x y z from it, Å)": "Ni -1.80 0.24 1.62; Ni 1.81 0.24 1.62; Si -1.90 -1.59 -0.19; Si 1.90 -1.59 -0.19; Ni 0.00 -1.51 -2.03; Ni 0.00 1.97 1.60; Ni -1.74 0.22 -1.91; Ni 1.74 0.22 -1.91; Ni 0.00 1.94 -1.81; Si -1.76 2.01 -0.15; Si 1.76 2.01 -0.15; Ni 0.00 -2.99 -0.13; Ni 0.00 0.14 3.24; Ni -3.45 0.25 -0.17; Ni 3.45 0.25 -0.17"}, "the highest saddle, in r²SCAN": {"on a hop in which": "an atom of Ni moves 2.22 Å", "that atom's nearest atoms' distances, Å": {"Si": [2.25, 2.25], "Ni": [2.32, 2.32, 2.62, 2.66, 2.8], "Mo": [2.47]}, "guest's nearest atoms' distances, Å": {"Ni": [2.43, 2.43, 2.47, 2.47, 2.48, 2.54, 2.54, 2.57], "Si": [2.6, 2.61, 2.61, 2.61]}, "guest's Bader charge, e": 0.65, "guest's Bader volume, Å³": 12.7, "guest's moment, μB": 0.42, "relaxation volume, Å³": 6.0, "atoms around the guest (x y z from it, Å)": "Ni -0.02 1.77 -1.66; Ni -0.03 -1.78 -1.66; Ni 2.35 0.00 -0.78; Ni 1.73 0.00 1.77; Ni -1.81 0.00 -1.70; Ni -0.06 1.75 1.84; Ni -0.06 -1.75 1.84; Ni -1.80 0.00 1.83; Si -1.88 1.80 0.10; Si -1.88 -1.80 0.10; Si 1.72 -1.96 0.14; Si 1.72 1.96 0.14; Ni 0.06 0.00 -3.31; Ni -0.07 3.46 0.10; Ni -0.07 -3.47 0.10; Ni -3.50 0.00 0.08"}, "path": {"about": "Energies here are r²SCAN's with the quicker settings, over form A, which is the lowest with the final ones. These hops can be repeated without end, and each round advances the guest by 2.0 Å along [1 -1 1] on average.", "forms": {"A": {"energy, eV": 0.0, "form": "The guest is on a site of Ni, 0.29 Å from its centre. Empty site: Ni (2.2 Å from the guest)."}, "B": {"energy, eV": 0.25, "form": "The guest is on a site of Ni, 0.02 Å from its centre. Empty site: Ni (3.5 Å from the guest)."}, "C": {"energy, eV": 0.18, "form": "The guest is on a site of Ni, 0.03 Å from its centre. Empty site: Ni (3.4 Å from the guest)."}}, "hops": [{"from": "A", "to": "B", "in which": "an atom of Ni moves 2.22 Å", "top, eV": 1.16}, {"from": "B", "to": "A", "in which": "an atom of Ni moves 2.22 Å", "top, eV": 1.16}, {"from": "A", "to": "C", "in which": "an atom of Ni moves 2.26 Å", "top, eV": 0.94}, {"from": "C", "to": "A", "in which": "an atom of Ni moves 2.26 Å", "top, eV": 0.94}, {"from": "A", "to": "A", "in which": "the guest moves 1.88 Å", "top, eV": 0.75}]}, "notes_on_the_results": {"doubts": ["A host atom's hop limits the path, and atoms can take wrong sites well under its top. Cycles with two host atoms on wrong sites weren't tried, so the barrier is an upper bound."]}, "run_times": ["r²SCAN relaxation of the perfect supercell, in our DFT code (108 atoms): 38 s on 16 vCPUs (AMD EPYC).", "r²SCAN single points at the full cutoff, on the fine mesh with a search for lower electronic states, and on the coarse mesh, in our DFT code, 7 runs (107 to 108 atoms): 62 to 103 s each on one H100.", "single points in PBEsol, RPBE, optB86b-vdW, in our DFT code, 4 runs (107 to 108 atoms): 12 to 56 s each on one H100.", "relaxations of a reference crystal or molecule in each functional, in our DFT code, 8 runs (1 to 8 atoms): 6 to 20 s each on 8 vCPUs (AMD EPYC).", "a search for forms and paths with the learned potential PET-MAD-S 1.6, which only proposes structures (107 atoms): 492 s on 8 vCPUs (Intel Xeon).", "a stretch of the search for the lowest path, which is many r²SCAN relaxations and elastic bands, in our DFT code (107 atoms): 86 s on one H100.", "a search for single sites' forms with the learned potential PET-MAD-S 1.6, which only proposes structures, 2 runs (107 to 108 atoms): 110 to 270 s each on 4 vCPUs (AMD EPYC, Intel Xeon).", "r²SCAN relaxations of one site, in our DFT code, 2 runs (107 to 108 atoms): 102 to 188 s each on 8 vCPUs (AMD EPYC, AMD EPYC 9755)."]}